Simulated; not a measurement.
{"formula": "CsAg5Te3", "space_group": "P4_2/mnm", "property": "an insulator's quasiparticle gap, as photoemission measures it", "method": {"name": "a repeat of G₀W₀, starting from the crystal as relaxed in r²SCAN+rVV10", "program": "VASP 6.6.1", "settings": {"start": "r²SCAN"}, "as_run": ["VASP couldn't repeat G₀W₀ from r²SCAN. Its runs for the basis gave no result. GW on this cell needed more memory than we give it."], "the_first_calculation_in_general": "One step of many-body perturbation theory corrects a starting functional's band edges for screened exchange and correlation. Excitons, phonons and spin–orbit coupling, which usually lower absorption edges, are left out. Started from r²SCAN it averaged 0.1 eV above 24 simple solids' measured gaps, and started from HSE06 0.3, scattering by 0.2. From r²SCAN, shallow filled d levels left gaps too narrow, by 1.4 eV in CuCl and 0.5 in ZnO, probably partly because our basis is incomplete. Our DFT code calculates the quasiparticle levels. Our own scripts extrapolate them in plane waves and k-points, interpolate the corrections onto the crystal's denser bands, and for heavy atoms may estimate spin–orbit coupling from its effect in r²SCAN."}, "values": {}, "structure": {"cell": {"a": 14.619, "c": 4.547}, "sites": [["Cs", "4f", 0.1114, 0.1114, 0], ["Ag", "4g", 0.1802, 0.8198, 0], ["Ag", "8i", 0.0143, 0.3977, 0], ["Ag", "8i", 0.211, 0.415, 0], ["Te", "4f", 0.3998, 0.3998, 0], ["Te", "8i", 0.1765, 0.6146, 0]], "relaxed_in": "r²SCAN+rVV10", "starting_structure": "a measured one from the Crystallography Open Database"}, "notes_on_the_results": {"notes": ["VASP couldn't repeat G₀W₀ from r²SCAN. Its runs for the basis gave no result. GW on this cell needed more memory than we give it.", "On its main run's k-points VASP gives 0.42 eV and our DFT code 0.29. VASP's figure is set aside, since the two codes' PAW files differ in so small a basis."]}, "run_times": {"this_calculation": ["VASP, G₀W₀@r²SCAN quasiparticle energies with their ground state, 2 runs (36 atoms, 2 k-points): 1.7 h (2,700 bands, 105 eV screening cutoff) and 6.6 h (2,580 bands, 100 eV screening cutoff) on 60 vCPUs.", "VASP, G₀W₀@r²SCAN quasiparticle energies with their ground state, out of memory (36 atoms, 2 k-points, 165 eV screening cutoff): 43 min on 60 vCPUs (AMD EPYC).", "Together these used 538 vCPU-hours."]}}